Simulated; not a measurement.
{"formula": "Ra2NiN2", "space_group": "I4/mmm", "property": "band gap", "method": {"name": "HSE06, without phonons or spin–orbit coupling, but for the values that name the coupling", "program": "dft", "known_error": "In our tests on 44 magnetic insulators of 3d metals, HSE06 missed the measured gap, mostly an edge of absorption, by 0.7 eV on average, and was usually too wide."}, "notes": ["Whether the gap is direct is judged in the zone of the magnetic cell, which is twice as large as the crystal's primitive cell and folds its bands.", "HSE06 can open a false gap in a magnetic chalcogenide, pnictide or intermetallic compound of V, Cr, Fe, Co or Ni that is really a metal, or make a real gap far too wide: in one of our tests three times the measured one.", "That is with the moments along c, and is only an estimate, since a magnet's band edges may be other states in the two methods.", "The remaining notes are on the crystal's structure and ground state.", "Nearly all the compounds of Ra from which the hull is built are copies of like elements' compounds, so a missing competing phase is likelier than usual.", "r²SCAN can choose the wrong magnetic order, or give one to a crystal that really has none."], "caution": "The crystal's structure or ground state is in some doubt; see the notes after the results.", "values": {"band_gap_eV": 1.9, "gap_type": "indirect, but nearly direct", "least_direct_gap_eV": 1.91, "band_gap_with_spin_orbit_eV": 1.91}, "structure": {"cell": {"a": 4.208, "c": 13.129}, "sites": [["Ra", "4e", 0, 0, 0.3544], ["Ni", "2a", 0, 0, 0], ["N", "4e", 0, 0, 0.1325]], "relaxed_in": "r²SCAN", "starting_structure": "a calculated one, made by putting other elements into a structure from the Materials Project or the Crystallography Open Database, with its cell estimated from like compounds, by learned potentials and a fit to DFT's volumes"}, "ground_state": {"method": "r²SCAN", "program": "dft", "energy_above_hull_meV_per_atom": 0, "band_gap_eV": 1.1, "band_gap_with_spin_orbit_eV": 1.11, "magnetic_order": "antiferromagnetic", "kind_of_order_is_decided_in_this_method": false}, "notes_on_the_results": {"notes": ["The gap with spin–orbit coupling is HSE06's, plus the 0.01 eV that the coupling adds to the gap in r²SCAN on this structure.", "The remaining notes are on the crystal's structure and ground state.", "The magnetic order is undecided, since the states that were compared may fill their orbitals differently."]}, "run_times": {"this_property": ["HSE06 single point with band energies (10 atoms, 36 k-points, bands at 5 k-points, spin-polarised): 35 s on 32 vCPUs (Intel Xeon)."]}}